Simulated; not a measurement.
{"material": "amorphous SiO₂/largely crystalline HfO₂ with an oxide layer of 50% Ga and 50% Sc", "family": "dipole layers between amorphous silica and largely crystalline hafnia", "design": {"dopant": "Ga", "codopant": "Sc", "share": 50}, "added_cations_1e14_per_cm2": {"Ga": 3.63, "Sc": 3.63}, "method": "Learned potentials made this structure. NEP89 quenched the two films, and PET-MAD relaxed them, and then, with every mass set to 25 u, melted the middle of the stack at 5000 K, held it at 3200 K for 4.5 ps, cooled it to 1400 K in 9 ps and then to 100 K, and relaxed it. r²SCAN at 500 eV (PAW, Γ point, dipole correction) then relaxed it for up to 12 steps, towards 0.12 eV/Å. Atoms tagged 0 stayed where the potentials put them, and those tagged 2 moved as one body. The undoped stacks' and crystalline oxides' values were calculated beforehand in the DFT code, with the same PAW files. A threshold shift is the vacuum step of a blank, which is the same stack with a layer of HfO₂, less this stack's.", "check_against_measurements": "This method missed its check: for six elements, differences between mean shifts were 0.32 V off, where 0.25 was allowed and predicting no change gives 0.44. That supports a large change's direction, and not its size. The other quantities are unchecked. No measured shift was compared for Ga. Measured with Sc alone, in other stacks: −0.05 V for a whole film of its oxide, with fixed charge taken out (Adachi et al., ECS Transactions 11(4), 157, 2007).", "limits": "There is no silicon channel, gate metal or fixed charge, and the layer was put at the interface by hand. The potentials have no explicit long-range electrostatics. PET-MAD's energies favour large dipoles more than r²SCAN's do, so it probably exaggerates differences between layers. The slab's free faces can set its gap. The melt's height is fixed by an assumed volume for each oxide, which the added thickness mostly repeats.", "note": "This is one small glass. Its step scatters from glass to glass by 0.6 to 1.2 V, depending on the layer, so only the mean of many is a prediction. A state's shares are as the DFT code divides it among the atoms, and another division would give other shares.", "zero_of_the_shifts": "The blank only adds HfO₂ to HfO₂, which should shift nothing, yet its vacuum step lies 0.26 ± 0.05 V from that of the stack with no layer, for an unknown cause. So the zero of these shifts is unsure by about that much, and those from the blank were mostly more negative than the measured ones. This layer's mean shift is negative from the blank and positive from the stack with no layer, so the calculation doesn't show which way it moves a threshold.", "threshold_shift_of_all_cells_V": {"mean": -0.052, "standard_error": 0.061, "cells": 126, "mean_from_the_stack_with_no_layer": 0.207}, "r2SCAN": {"vacuum_step_hafnia_less_silica_eV": -1.26, "slab_gap_eV": 3.691, "highest_filled_state_shares": {"O": 0.95, "Si": 0.0, "Hf": 0.05, "Sc": 0.0, "Ga": 0.0}, "lowest_empty_state_shares": {"O": 0.28, "Si": 0.02, "Hf": 0.12, "Sc": 0.53, "Ga": 0.05}, "threshold_shift_V": 0.493, "largest_force_left_eV_per_angstrom": 0.59, "dopants": {"Ga": {"effective_coordination_number": 4.22, "oxygen_bond_angstrom": 1.886, "share_of_its_oxygens_on_Si": 0.56, "share_of_its_oxygens_on_Hf": 0.62}, "Sc": {"effective_coordination_number": 5.13, "oxygen_bond_angstrom": 2.099, "share_of_its_oxygens_on_Si": 0.38, "share_of_its_oxygens_on_Hf": 0.81}}, "Si_O_Si_bridges": 39, "oxygens_on_one_Si": 18, "O_O_bonds": 0}, "structure_from_the_learned_potentials": {"cell_angstrom": [10.5, 10.5, 29.0], "elements": "O Si Si O O Si Si O O Si O O O O O O Si Si O O O O O Si O O O O O Si O O Si Si Si O O O O O Si O Si O O Si O Si O O O O O O Si Si Si O Si O Si O O O O O Si Si Si O O O O O Hf O O O O O Hf O Hf O Hf O O O O Hf O O O O O Hf O Hf Hf O Hf O O Hf Hf O O O O Hf O O Hf O O Hf Hf O Hf Hf O Hf Hf O O O Hf O O O O Hf O Hf O O Hf Hf O O O O O O Sc Sc Ga Sc Sc O O O O O Ga O O O O O Ga O O Ga", "tags": "10001001011011011111001100001111101001110010110010011001110010110010011122221221212122121122222112222121121211221221121211111121211221122211111111111111111111111111", "positions_angstrom": [[10.181, 3.713, 9.754], [0.858, 0.258, 6.762], [0.683, 7.931, 6.415], [0.767, 7.976, 8.045], [4.988, 8.892, 14.338], [5.648, 7.048, 6.669], [1.409, 3.101, 6.828], [6.204, 7.64, 16.824], [6.904, 7.275, 5.617], [5.051, 1.52, 12.139], [0.966, 7.081, 11.678], [8.52, 2.298, 8.29], [9.816, 9.114, 16.068], [7.634, 8.445, 14.638], [2.857, 6.079, 8.134], [8.274, 3.205, 11.175], [10.483, 6.731, 12.924], [5.695, 3.979, 10.468], [9.449, 1.131, 10.248], [2.036, 9.048, 10.285], [10.346, 3.455, 6.569], [1.143, 9.414, 5.881], [9.817, 1.451, 17.054], [9.535, 10.282, 11.054], [4.306, 6.373, 6.013], [8.108, 4.556, 7.068], [7.948, 8.412, 7.702], [8.141, 2.042, 5.817], [10.488, 10.473, 12.353], [8.983, 2.602, 9.846], [9.136, 5.979, 12.452], [4.515, 4.794, 9.774], [3.366, 8.671, 14.292], [8.178, 8.204, 6.081], [6.82, 1.93, 14.595], [1.36, 10.481, 8.285], [1.685, 6.778, 5.887], [3.655, 1.517, 13.029], [6.485, 9.28, 9.742], [1.98, 4.761, 10.277], [8.206, 0.493, 6.37], [6.148, 6.028, 7.817], [6.252, 7.95, 13.901], [6.993, 0.261, 7.465], [2.511, 4.867, 15.864], [2.328, 7.892, 11.379], [1.627, 2.932, 8.415], [8.802, 3.104, 6.894], [10.001, 9.199, 9.967], [5.395, 8.51, 7.398], [6.852, 3.969, 9.32], [8.281, 5.945, 9.5], [3.386, 6.911, 10.655], [9.749, 0.4, 6.885], [2.838, 5.842, 6.54], [1.255, 3.368, 9.928], [6.593, 9.424, 11.341], [6.363, 8.111, 12.266], [6.639, 9.308, 8.134], [1.596, 1.596, 6.194], [1.304, 4.542, 14.859], [2.412, 4.269, 6.255], [5.067, 2.535, 10.878], [6.344, 4.806, 11.772], [9.667, 7.594, 5.891], [8.064, 9.692, 5.376], [3.172, 5.652, 9.667], [0.899, 9.18, 9.136], [7.376, 5.182, 8.386], [8.115, 9.884, 11.773], [5.873, 6.368, 14.268], [1.481, 2.312, 11.125], [4.598, 6.568, 21.813], [4.268, 8.317, 23.624], [3.12, 10.068, 23.198], [7.077, 4.818, 23.578], [5.876, 1.416, 19.962], [9.521, 8.321, 23.621], [7.12, 10.071, 21.618], [0.852, 5.702, 13.877], [0.456, 1.318, 22.091], [3.081, 7.338, 15.193], [5.713, 4.817, 22.099], [0.988, 6.727, 17.65], [3.123, 3.067, 23.195], [1.825, 4.823, 23.574], [5.995, 8.407, 19.944], [7.126, 6.562, 21.616], [3.996, 3.314, 18.235], [8.105, 7.93, 16.653], [4.596, 3.068, 21.805], [4.594, 10.071, 21.813], [9.847, 6.571, 21.808], [1.824, 1.318, 23.564], [9.52, 4.823, 23.624], [2.148, 10.023, 19.591], [2.388, 9.672, 15.067], [8.376, 6.568, 23.201], [5.711, 1.32, 22.103], [9.518, 1.314, 23.619], [8.374, 3.069, 23.206], [6.181, 2.162, 13.103], [1.87, 3.072, 21.612], [2.386, 3.074, 19.492], [4.261, 5.81, 15.837], [7.126, 3.068, 21.62], [3.23, 1.171, 19.116], [9.846, 3.072, 21.816], [3.021, 1.768, 16.242], [4.766, 1.575, 17.597], [9.84, 10.068, 21.803], [7.079, 8.318, 23.57], [9.86, 0.186, 18.458], [1.87, 10.065, 21.611], [1.875, 6.568, 21.611], [7.345, 2.919, 19.547], [10.408, 4.944, 17.898], [4.265, 1.322, 23.624], [6.872, 10.167, 19.513], [3.122, 6.567, 23.199], [7.293, 3.542, 14.792], [0.948, 2.081, 16.152], [2.038, 6.707, 19.465], [4.507, 4.178, 14.388], [0.572, 5.076, 19.799], [3.877, 6.421, 17.848], [0.461, 4.822, 22.097], [6.073, 4.56, 19.889], [1.827, 8.32, 23.568], [5.446, 10.188, 17.993], [3.264, 8.395, 19.347], [8.374, 10.067, 23.2], [7.077, 1.322, 23.579], [9.442, 9.937, 14.22], [5.741, 4.964, 16.942], [4.267, 4.814, 23.618], [0.46, 8.322, 22.093], [5.709, 8.319, 22.099], [8.7, 3.987, 18.444], [7.949, 0.812, 14.597], [8.767, 6.06, 16.865], [6.592, 2.564, 17.694], [3.148, 4.962, 19.848], [0.781, 8.361, 20.01], [1.252, 8.498, 16.324], [7.51, 4.27, 16.76], [8.397, 5.063, 11.099], [4.979, 8.179, 18.28], [1.466, 1.414, 12.838], [1.149, 3.25, 17.969], [5.46, 1.66, 15.492], [0.648, 1.06, 19.881], [1.228, 9.911, 17.765], [1.753, 3.076, 14.199], [6.131, 4.57, 13.593], [2.963, 8.538, 12.716], [0.333, 0.909, 14.605], [8.412, 1.106, 19.543], [10.234, 8.094, 13.736], [0.08, 4.018, 15.843], [3.818, 2.469, 14.711], [8.313, 9.259, 18.274], [5.475, 0.031, 11.731], [4.736, 4.935, 18.712]]}, "structure_after_r2SCAN": {"cell_angstrom": [10.5, 10.5, 29.0], "elements": "O Si Si O O Si Si O O Si O O O O O O Si Si O O O O O Si O O O O O Si O O Si Si Si O O O O O Si O Si O O Si O Si O O O O O O Si Si Si O Si O Si O O O O O Si Si Si O O O O O Hf O O O O O Hf O Hf O Hf O O O O Hf O O O O O Hf O Hf Hf O Hf O O Hf Hf O O O O Hf O O Hf O O Hf Hf O Hf Hf O Hf Hf O O O Hf O O O O Hf O Hf O O Hf Hf O O O O O O Sc Sc Ga Sc Sc O O O O O Ga O O O O O Ga O O Ga", "tags": "10001001011011011111001100001111101001110010110010011001110010110010011122221221212122121122222112222121121211221221121211111121211221122211111111111111111111111111", "positions_angstrom": [[10.2, 3.679, 9.749], [0.858, 0.258, 6.762], [0.683, 7.931, 6.415], [0.767, 7.976, 8.045], [4.953, 9.113, 14.257], [5.648, 7.048, 6.669], [1.409, 3.101, 6.828], [6.073, 7.798, 16.58], [6.904, 7.275, 5.617], [5.011, 1.588, 12.041], [0.892, 7.219, 11.698], [8.52, 2.298, 8.29], [9.596, 9.366, 15.997], [7.564, 8.533, 14.462], [2.857, 6.079, 8.134], [8.279, 3.351, 11.2], [10.458, 6.802, 12.957], [5.656, 4.011, 10.407], [9.242, 1.174, 10.348], [2.033, 9.049, 10.274], [10.346, 3.455, 6.569], [1.143, 9.414, 5.881], [9.634, 1.579, 16.915], [9.478, 10.278, 11.023], [4.306, 6.373, 6.013], [8.108, 4.556, 7.068], [7.948, 8.412, 7.702], [8.141, 2.042, 5.817], [10.448, 10.348, 12.314], [8.935, 2.669, 9.868], [9.038, 6.229, 12.427], [4.511, 4.802, 9.657], [3.334, 8.908, 14.115], [8.178, 8.204, 6.081], [6.735, 2.078, 14.457], [1.36, 10.481, 8.285], [1.685, 6.778, 5.887], [3.644, 1.574, 12.927], [6.495, 9.294, 9.724], [2.01, 4.651, 10.318], [8.206, 0.493, 6.37], [6.148, 6.028, 7.817], [6.136, 8.073, 13.803], [6.993, 0.261, 7.465], [2.363, 5.078, 15.641], [2.315, 7.864, 11.33], [1.627, 2.932, 8.415], [8.802, 3.104, 6.894], [9.967, 9.258, 9.894], [5.395, 8.51, 7.398], [6.852, 3.969, 9.32], [8.272, 5.974, 9.481], [3.316, 6.846, 10.612], [9.749, 0.4, 6.885], [2.838, 5.842, 6.54], [1.252, 3.269, 9.955], [6.547, 9.463, 11.308], [6.229, 8.15, 12.176], [6.639, 9.308, 8.134], [1.596, 1.596, 6.194], [1.212, 4.502, 14.686], [2.412, 4.269, 6.255], [5.018, 2.566, 10.76], [6.26, 4.899, 11.691], [9.667, 7.594, 5.891], [8.064, 9.692, 5.376], [3.126, 5.585, 9.644], [0.899, 9.18, 9.136], [7.376, 5.182, 8.386], [8.084, 9.835, 11.8], [5.701, 6.514, 14.14], [1.435, 2.157, 11.107], [4.447, 6.769, 21.504], [4.117, 8.519, 23.315], [2.968, 10.269, 22.889], [6.926, 5.019, 23.269], [5.736, 1.619, 19.644], [9.37, 8.522, 23.312], [6.968, 10.272, 21.31], [0.77, 5.579, 13.626], [0.304, 1.519, 21.783], [3.006, 7.766, 15.251], [5.561, 5.018, 21.791], [0.844, 6.952, 17.333], [2.971, 3.269, 22.887], [1.673, 5.024, 23.265], [5.78, 8.583, 19.662], [6.974, 6.763, 21.308], [3.891, 3.546, 17.984], [7.975, 8.041, 16.496], [4.444, 3.269, 21.496], [4.443, 10.272, 21.505], [9.695, 6.773, 21.499], [1.672, 1.519, 23.255], [9.369, 5.024, 23.316], [2.0, 10.282, 19.264], [2.191, 10.012, 14.408], [8.224, 6.77, 22.892], [5.559, 1.521, 21.794], [9.367, 1.515, 23.311], [8.222, 3.27, 22.897], [6.152, 2.28, 12.949], [1.719, 3.273, 21.303], [2.303, 3.356, 19.249], [4.113, 6.003, 15.635], [6.974, 3.27, 21.311], [3.104, 1.424, 18.963], [9.695, 3.273, 21.507], [2.982, 1.818, 16.135], [4.668, 1.78, 17.441], [9.689, 10.269, 21.494], [6.928, 8.519, 23.261], [9.688, 0.216, 18.227], [1.719, 10.266, 21.302], [1.723, 6.769, 21.303], [7.292, 3.076, 19.282], [10.313, 5.079, 17.58], [4.113, 1.524, 23.315], [6.699, 10.325, 19.238], [2.971, 6.768, 22.89], [7.209, 3.69, 14.628], [0.867, 2.004, 16.109], [1.908, 6.921, 19.15], [4.374, 4.304, 14.233], [0.502, 5.253, 19.474], [3.725, 6.601, 17.617], [0.31, 5.023, 21.788], [6.003, 4.751, 19.602], [1.676, 8.521, 23.259], [5.292, 10.355, 17.717], [3.072, 8.629, 19.002], [8.222, 10.269, 22.891], [6.925, 1.524, 23.27], [9.266, 10.069, 14.103], [5.598, 5.173, 16.7], [4.115, 5.015, 23.31], [0.308, 8.523, 21.784], [5.557, 8.52, 21.791], [8.639, 4.144, 18.203], [7.825, 0.922, 14.481], [8.643, 6.186, 16.629], [6.505, 2.793, 17.451], [3.07, 5.219, 19.616], [0.584, 8.636, 19.635], [1.029, 8.613, 15.961], [7.383, 4.453, 16.552], [8.324, 5.198, 11.134], [4.798, 8.383, 17.982], [1.472, 1.223, 12.879], [1.072, 3.387, 17.729], [5.38, 1.828, 15.336], [0.452, 1.178, 19.591], [1.166, 10.287, 17.322], [1.755, 3.035, 14.141], [5.998, 4.701, 13.491], [3.123, 8.394, 12.605], [0.124, 1.032, 14.476], [8.26, 1.224, 19.262], [10.363, 8.056, 13.986], [-0.032, 4.033, 15.642], [3.708, 2.578, 14.583], [8.126, 9.309, 18.127], [5.468, 0.106, 11.654], [4.655, 5.149, 18.471]]}, "run_times": ["melt and quench of 2 cells with the learned potential PET-MAD, 64 runs (164 atoms): 2,582 to 6,351 s each on 4 vCPUs (AMD EPYC, Intel Xeon).", "r²SCAN relaxation, 127 runs (164 atoms): 113 to 1,102 s each on 16 vCPUs (AMD EPYC, Intel Xeon).", "HSE06 single point, 4 runs (164 atoms): 692 to 893 s each on 16 vCPUs (AMD EPYC, Intel Xeon)."]}